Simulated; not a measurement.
{"formula": "Be2SnGeP4", "space_group": "I-4", "property": "point defect", "of": {"defect": "C on P's site"}, "method": {"name": "HSE06 supercell at one k-point, with the atoms held where r²SCAN left them after a search in PBEsol, and corrected for its size", "program": "VASP 6.6.1, with our DFT code for the band gap and the permittivities, and pydefect 0.10.1 for the correction"}, "notes": ["Charges from +1 to −1 were calculated, in a supercell of 48 atoms whose images lie 9.9 Å apart. There, at one mean-value k-point, away from Γ, VASP relaxed seven defect structures with PBEsol, and then, with r²SCAN, the best at each charge that the defect held. A relaxation stops, often at its first step in the second functional, once it is predicted to gain under 4 meV more in the first or 8 meV in the second, and that gain is counted. One that runs out of steps may have up to 50 meV left. The size correction (after Kumagai and Oba) uses a static permittivity of 11.3 to 11.4 by axis.", "Only the nearest neighbours are listed, so longer bonds may be left out.", "A shallow level's depth isn't the hybrid's own, since the model takes its mass and permittivity from the study in r²SCAN.", "The remaining notes are on the crystal's structure and ground state.", "The gap in r²SCAN is typically 20 to 30% too narrow, by our tests."], "structure": {"cell": {"a": 5.298, "c": 10.646}, "sites": [["Be", "2a", 0, 0, 0], ["Be", "2c", 0, 0.5, 0.25], ["Sn", "2b", 0, 0, 0.5], ["Ge", "2d", 0, 0.5, 0.75], ["P", "8g", 0.2121, 0.235, 0.1302]], "relaxed_in": "r²SCAN", "starting_structure": "a calculated one from the Open Quantum Materials Database"}, "values": {"host_band_gap_eV": 1.63, "stable_charges": [0, -1], "transition_levels": [{"charges": "0/-1", "above_valence_band_eV": 0.04, "below_conduction_band_eV": 1.59, "kind": "shallow acceptor"}]}, "ground_state": {"method": "r²SCAN", "program": "our DFT code", "energy_above_hull_meV_per_atom": 15, "magnetic_order": "none"}, "notes_on_the_results": {"notes": ["VASP then ran HSE06 on two of the defect's structures and on the perfect cell, with the atoms held. Those are the states that were stable in r²SCAN or might become so, and the hybrid hasn't tested any other charge. The valence-band top is the perfect cell's highest level, moved by r²SCAN's step from its k-point to the true top, and the gap of 1.6 eV is HSE06's by our DFT code. These values leave out spin–orbit coupling, which narrows the ground state's gap by 0.03 eV.", "As the Fermi level rises through the gap, the defect's charge goes from 0 to −1. (0/−1) is shallow: no deeper state of its hole was found, and a hydrogen-like model with a calculated band mass of 0.39 free-electron masses binds it by roughly 0.041 eV. No positive state was found to be stable in the gap.", "Counting from the valence-band top, the study from r²SCAN's energies, in the same gap, has (0/−1) shallow, about 0.041 eV from the valence-band top by a hydrogen-like model.", "At a charge of −1, it has 2 Be at 1.86 Å, 1 Ge at 1.99 Å and 1 Sn at 2.18 Å, where P had 2 Be at 2.18 to 2.20 Å, 1 Ge at 2.35 Å and 1 Sn at 2.49 Å."], "on_the_method": {"known_error": "Only two deep acceptors' levels were checked, which were 0.06 and 0.13 eV deeper than measured."}}, "run_times": {"this_property": ["Our DFT code, r²SCAN single point (8 atoms, 75 k-points): 8 s on 4 vCPUs (Intel Xeon Platinum 8259CL).", "Our DFT code, HSE06 single point with band energies, 2 runs (8 atoms, 5×5×5 k-mesh): 53 s (bands at 1 k-point) and 65 s (bands at 3 k-points) on 16 vCPUs (Intel Xeon).", "Our DFT code, r²SCAN single point with band energies (8 atoms, 128 k-points, bands at 4 k-points): 6 s on 4 vCPUs (AMD EPYC).", "Our DFT code, r²SCAN DFPT Γ-point phonons, permittivity and Born charges with their ground state (8 atoms, 144 k-points, further k-points of its own for the field's response): 26 s on 16 vCPUs (AMD EPYC).", "pydefect, finite-size charge corrections, 8 runs: 2 to 3 s each on 4 vCPUs (AMD EPYC), summing to 19 s.", "Its runs, timed or not, include those on the perfect crystal, and the semilocal search for the defect's structures."]}}